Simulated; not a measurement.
{"material": "amorphous SiO₂/largely crystalline HfO₂ with an oxide layer of 75% Zr and 25% Ta", "family": "dipole layers between amorphous silica and largely crystalline hafnia", "design": {"dopant": "Zr", "codopant": "Ta", "share": 25}, "added_cations_1e14_per_cm2": {"Ta": 1.81, "Zr": 5.44}, "method": "Learned potentials made this structure. NEP89 quenched the two films, and PET-MAD relaxed them, and then, with every mass set to 25 u, melted the middle of the stack at 5000 K, held it at 3200 K for 4.5 ps, cooled it to 1400 K in 9 ps and then to 100 K, and relaxed it. r²SCAN at 500 eV (PAW, Γ point, dipole correction) then relaxed it for up to 12 steps, towards 0.12 eV/Å. Atoms tagged 0 stayed where the potentials put them, and those tagged 2 moved as one body. The undoped stacks' and crystalline oxides' values were calculated beforehand in the DFT code, with the same PAW files. A threshold shift is the vacuum step of a blank, which is the same stack with a layer of HfO₂, less this stack's.", "check_against_measurements": "This method missed its check: for six elements, differences between mean shifts were 0.32 V off, where 0.25 was allowed and predicting no change gives 0.44. That supports a large change's direction, and not its size. The other quantities are unchecked. No measured shift was compared for Zr.", "limits": "There is no silicon channel, gate metal or fixed charge, and the layer was put at the interface by hand. The potentials have no explicit long-range electrostatics. PET-MAD's energies favour large dipoles more than r²SCAN's do, so it probably exaggerates differences between layers. The slab's free faces can set its gap. The melt's height is fixed by an assumed volume for each oxide, which the added thickness mostly repeats.", "note": "This is one small glass. Its step scatters from glass to glass by 0.6 to 1.2 V, depending on the layer, so only the mean of many is a prediction. A state's shares are as the DFT code divides it among the atoms, and another division would give other shares.", "zero_of_the_shifts": "The blank only adds HfO₂ to HfO₂, which should shift nothing, yet its vacuum step lies 0.26 ± 0.05 V from that of the stack with no layer, for an unknown cause. So the zero of these shifts is unsure by about that much, and those from the blank were mostly more negative than the measured ones. This layer's mean shift is negative from the blank and positive from the stack with no layer, so the calculation doesn't show which way it moves a threshold.", "threshold_shift_of_all_cells_V": {"mean": -0.126, "standard_error": 0.059, "cells": 127, "mean_from_the_stack_with_no_layer": 0.139}, "r2SCAN": {"vacuum_step_hafnia_less_silica_eV": -0.801, "slab_gap_eV": 3.452, "highest_filled_state_shares": {"Si": 0.0, "O": 0.96, "Hf": 0.04, "Zr": 0.0, "Ta": 0.0}, "lowest_empty_state_shares": {"Si": 0.03, "O": 0.37, "Hf": 0.03, "Zr": 0.01, "Ta": 0.55}, "threshold_shift_V": -0.815, "largest_force_left_eV_per_angstrom": 0.103, "dopants": {"Ta": {"effective_coordination_number": 4.45, "oxygen_bond_angstrom": 1.908, "share_of_its_oxygens_on_Si": 0.5, "share_of_its_oxygens_on_Hf": 0.3}, "Zr": {"effective_coordination_number": 5.11, "oxygen_bond_angstrom": 2.056, "share_of_its_oxygens_on_Si": 0.39, "share_of_its_oxygens_on_Hf": 0.61}}, "Si_O_Si_bridges": 41, "oxygens_on_one_Si": 15, "O_O_bonds": 0}, "structure_from_the_learned_potentials": {"cell_angstrom": [10.5, 10.5, 29.0], "elements": "Si O Si O O O O O O Si O O O O Si Si O Si O Si O O O O Si O Si Si O O Si O O Si Si Si O O O Si O Si O O O Si Si Si Si O O O O O O O O O O O Si Si O O Si O O Si O O O O Hf O O O O O O O O O O O Hf Hf Hf O Hf O O O O O Hf Hf O O Hf O Hf O O O Hf O O O O Hf Hf O O Hf O O O O Hf Hf O O Hf Hf O O Hf O O Hf O O O Hf Hf O O O Hf O Hf O Hf O O O O O O Zr O O O O O Zr Ta Zr O Zr O O O Zr O O Ta O Zr", "tags": "1110101011001010111000011000011000001001101011011110011011100010000111001111212221121112122211122121222212112221222121112112111221111221122122221111111111111111111111111", "positions_angstrom": [[6.464, 9.544, 10.851], [5.905, 4.113, 14.641], [2.111, 9.961, 10.808], [9.895, 1.526, 6.052], [2.68, 2.131, 12.479], [2.95, 8.216, 5.33], [3.356, 10.39, 11.709], [3.954, 6.67, 8.754], [9.583, 5.51, 10.618], [1.228, 8.021, 12.914], [7.539, 0.433, 5.283], [5.524, 9.154, 5.255], [0.996, 0.604, 10.376], [8.316, 4.594, 7.695], [7.342, 9.592, 13.567], [4.426, 3.384, 8.578], [7.349, 5.201, 12.292], [7.197, 4.583, 8.816], [0.392, 0.909, 13.36], [0.412, 2.685, 6.595], [1.203, 8.597, 7.241], [1.874, 0.763, 8.219], [1.94, 2.366, 6.178], [7.183, 5.984, 9.695], [3.796, 6.706, 14.674], [10.326, 4.081, 6.03], [7.068, 9.426, 5.725], [8.041, 10.284, 8.324], [0.317, 2.795, 8.224], [5.372, 8.652, 10.01], [1.283, 2.21, 13.379], [9.375, 7.399, 7.275], [2.1, 6.208, 6.824], [9.219, 7.242, 5.658], [4.06, 9.236, 5.984], [2.875, 1.327, 7.029], [7.791, 6.366, 16.334], [3.12, 4.274, 8.249], [8.546, 5.795, 5.332], [8.029, 5.145, 10.859], [7.104, 8.766, 12.166], [1.636, 7.568, 6.051], [3.149, 4.659, 12.003], [5.764, 4.244, 8.224], [7.734, 3.698, 10.099], [3.118, 3.204, 11.249], [8.265, 1.59, 6.16], [4.117, 8.307, 9.032], [0.276, 6.53, 10.302], [4.378, 3.08, 10.18], [7.669, 9.968, 9.836], [0.289, 7.352, 5.125], [3.415, 0.221, 5.985], [8.183, 8.702, 14.69], [2.744, 8.937, 9.682], [9.588, 9.929, 7.989], [4.942, 6.519, 13.565], [5.912, 0.389, 11.502], [5.75, 6.597, 18.45], [7.849, 1.303, 7.739], [10.303, 8.498, 8.038], [2.657, 5.803, 8.298], [1.485, 5.909, 9.448], [7.112, 9.356, 7.357], [8.732, 4.411, 6.151], [4.313, 8.902, 7.535], [8.168, 8.371, 5.123], [1.181, 1.826, 9.279], [0.695, 6.685, 11.959], [10.386, 7.923, 9.58], [4.19, 2.051, 7.675], [7.878, 3.098, 5.659], [8.199, 8.317, 16.734], [6.134, 1.155, 17.692], [0.738, 6.231, 20.22], [10.196, 7.318, 16.656], [0.79, 4.231, 23.876], [3.693, 2.931, 16.762], [4.292, 4.231, 23.876], [0.791, 9.48, 23.876], [9.543, 1.822, 21.866], [3.588, 8.292, 19.353], [2.826, 5.266, 14.715], [7.791, 9.479, 23.875], [1.419, 8.397, 16.482], [2.715, 2.796, 19.872], [4.542, 7.746, 17.498], [4.293, 9.48, 23.876], [2.634, 6.507, 19.679], [6.042, 9.797, 22.056], [6.04, 1.824, 21.867], [9.543, 9.796, 22.055], [7.887, 0.402, 20.076], [1.043, 9.16, 18.268], [9.374, 6.729, 19.692], [2.541, 8.329, 23.447], [4.288, 7.039, 23.814], [2.719, 4.585, 18.864], [9.542, 3.08, 23.449], [9.486, 5.041, 18.502], [4.292, 5.664, 22.346], [7.794, 4.23, 23.877], [7.794, 7.038, 23.816], [4.293, 1.79, 23.823], [9.627, 10.432, 18.969], [2.541, 4.549, 22.058], [4.309, 5.721, 20.361], [8.765, 8.393, 18.777], [9.542, 4.544, 22.054], [6.042, 3.079, 23.45], [9.542, 8.329, 23.447], [9.701, 1.816, 18.469], [0.792, 7.038, 23.82], [4.293, 0.418, 22.35], [2.536, 7.075, 21.862], [4.767, 3.15, 19.842], [0.792, 1.789, 23.822], [9.174, 10.102, 16.746], [6.156, 1.602, 19.656], [9.845, 5.26, 16.4], [2.544, 1.827, 21.868], [6.066, 4.086, 17.686], [9.504, 3.278, 19.7], [2.542, 3.081, 23.451], [0.856, 3.334, 20.299], [3.683, 9.979, 17.335], [2.608, 10.094, 19.323], [6.043, 4.547, 22.058], [6.043, 7.073, 21.864], [2.481, 1.402, 16.308], [7.771, 5.788, 20.287], [5.036, 2.798, 12.573], [7.427, 3.194, 19.85], [7.793, 0.414, 22.349], [0.791, 5.666, 22.346], [1.63, 2.537, 14.913], [3.918, 0.883, 14.979], [7.792, 1.788, 23.818], [0.793, 0.417, 22.35], [0.458, 8.503, 14.239], [7.794, 5.664, 22.347], [9.545, 7.072, 21.864], [6.042, 8.33, 23.446], [2.543, 9.801, 22.059], [3.342, 8.051, 15.53], [1.159, 9.116, 11.802], [8.382, 3.926, 15.976], [2.265, 1.456, 18.428], [0.154, 5.622, 14.467], [9.891, 10.262, 14.679], [0.772, 0.119, 20.234], [2.521, 7.159, 13.36], [0.68, 3.609, 12.753], [2.522, 6.841, 17.595], [1.191, 10.345, 15.882], [5.341, 0.116, 16.28], [6.73, 4.787, 16.154], [5.477, 4.715, 12.837], [6.189, 8.817, 16.79], [4.6, 0.908, 12.902], [1.881, 2.961, 10.202], [4.228, 0.588, 20.181], [5.945, 10.17, 14.211], [2.936, 4.686, 16.845], [4.667, 6.085, 16.106], [1.016, 4.366, 16.729], [1.479, 5.24, 13.293], [8.371, 0.334, 13.496], [6.001, 4.879, 19.578]]}, "structure_after_r2SCAN": {"cell_angstrom": [10.5, 10.5, 29.0], "elements": "Si O Si O O O O O O Si O O O O Si Si O Si O Si O O O O Si O Si Si O O Si O O Si Si Si O O O Si O Si O O O Si Si Si Si O O O O O O O O O O O Si Si O O Si O O Si O O O O Hf O O O O O O O O O O O Hf Hf Hf O Hf O O O O O Hf Hf O O Hf O Hf O O O Hf O O O O Hf Hf O O Hf O O O O Hf Hf O O Hf Hf O O Hf O O Hf O O O Hf Hf O O O Hf O Hf O Hf O O O O O O Zr O O O O O Zr Ta Zr O Zr O O O Zr O O Ta O Zr", "tags": "1110101011001010111000011000011000001001101011011110011011100010000111001111212221121112122211122121222212112221222121112112111221111221122122221111111111111111111111111", "positions_angstrom": [[6.447, 9.552, 10.824], [5.922, 4.137, 14.616], [2.097, 9.939, 10.858], [9.895, 1.526, 6.052], [2.695, 2.091, 12.412], [2.95, 8.216, 5.33], [3.264, 10.228, 11.92], [3.954, 6.67, 8.754], [9.594, 5.468, 10.584], [1.221, 8.015, 12.864], [7.539, 0.433, 5.283], [5.524, 9.154, 5.255], [1.054, 0.635, 10.401], [8.316, 4.594, 7.695], [7.394, 9.644, 13.533], [4.426, 3.384, 8.578], [7.385, 5.175, 12.292], [7.196, 4.572, 8.816], [0.435, 0.894, 13.294], [0.412, 2.685, 6.595], [1.203, 8.597, 7.241], [1.874, 0.763, 8.219], [1.94, 2.366, 6.178], [7.196, 5.965, 9.701], [3.819, 6.75, 14.58], [10.326, 4.081, 6.03], [7.068, 9.426, 5.725], [8.041, 10.284, 8.324], [0.317, 2.795, 8.224], [5.4, 8.608, 9.989], [1.304, 2.206, 13.312], [9.375, 7.399, 7.275], [2.1, 6.208, 6.824], [9.219, 7.242, 5.658], [4.06, 9.236, 5.984], [2.875, 1.327, 7.029], [7.837, 6.426, 16.264], [3.12, 4.274, 8.249], [8.546, 5.795, 5.332], [8.043, 5.112, 10.852], [7.117, 8.823, 12.144], [1.636, 7.568, 6.051], [3.172, 4.658, 11.981], [5.764, 4.244, 8.224], [7.727, 3.674, 10.088], [3.175, 3.196, 11.241], [8.265, 1.59, 6.16], [4.125, 8.305, 9.031], [0.265, 6.511, 10.282], [4.423, 3.071, 10.168], [7.667, 9.986, 9.835], [0.289, 7.352, 5.125], [3.415, 0.221, 5.985], [8.236, 8.752, 14.648], [2.781, 8.973, 9.706], [9.588, 9.929, 7.989], [4.97, 6.543, 13.477], [5.798, 0.386, 11.403], [5.819, 6.616, 18.314], [7.849, 1.303, 7.739], [10.303, 8.498, 8.038], [2.657, 5.803, 8.298], [1.492, 5.909, 9.446], [7.112, 9.356, 7.357], [8.732, 4.411, 6.151], [4.313, 8.902, 7.535], [8.168, 8.371, 5.123], [1.208, 1.839, 9.281], [0.687, 6.659, 11.936], [10.372, 7.904, 9.568], [4.19, 2.051, 7.675], [7.878, 3.098, 5.659], [8.246, 8.352, 16.698], [6.21, 1.198, 17.646], [0.818, 6.29, 20.148], [10.242, 7.336, 16.62], [0.869, 4.297, 23.798], [3.717, 2.984, 16.691], [4.371, 4.298, 23.798], [0.87, 9.547, 23.799], [9.622, 1.888, 21.789], [3.664, 8.336, 19.256], [2.844, 5.323, 14.653], [7.871, 9.546, 23.798], [1.459, 8.406, 16.432], [2.787, 2.853, 19.796], [4.608, 7.799, 17.409], [4.372, 9.546, 23.798], [2.707, 6.554, 19.607], [6.122, 9.864, 21.979], [6.119, 1.89, 21.789], [9.622, 9.863, 21.978], [7.965, 0.478, 20.012], [1.113, 9.189, 18.212], [9.453, 6.769, 19.616], [2.62, 8.396, 23.369], [4.368, 7.106, 23.736], [2.794, 4.642, 18.796], [9.622, 3.146, 23.371], [9.555, 5.065, 18.461], [4.371, 5.731, 22.268], [7.873, 4.297, 23.799], [7.873, 7.105, 23.739], [4.372, 1.856, 23.745], [9.704, 10.469, 18.901], [2.621, 4.615, 21.98], [4.394, 5.8, 20.28], [8.821, 8.443, 18.724], [9.622, 4.61, 21.976], [6.121, 3.146, 23.372], [9.622, 8.395, 23.37], [9.789, 1.856, 18.409], [0.871, 7.104, 23.743], [4.372, 0.484, 22.273], [2.615, 7.142, 21.785], [4.834, 3.216, 19.803], [0.872, 1.856, 23.744], [9.244, 10.135, 16.7], [6.227, 1.666, 19.599], [9.861, 5.276, 16.359], [2.623, 1.894, 21.79], [6.09, 4.099, 17.637], [9.58, 3.289, 19.668], [2.621, 3.148, 23.373], [0.937, 3.401, 20.24], [3.758, 10.048, 17.28], [2.688, 10.14, 19.256], [6.122, 4.614, 21.98], [6.122, 7.139, 21.787], [2.517, 1.438, 16.254], [7.837, 5.868, 20.208], [4.999, 2.801, 12.544], [7.495, 3.262, 19.78], [7.872, 0.481, 22.271], [0.871, 5.733, 22.269], [1.669, 2.55, 14.836], [3.972, 0.934, 14.95], [7.871, 1.855, 23.741], [0.873, 0.483, 22.272], [0.491, 8.505, 14.208], [7.873, 5.73, 22.269], [9.624, 7.139, 21.787], [6.121, 8.396, 23.368], [2.622, 9.867, 21.981], [3.385, 8.102, 15.433], [1.043, 9.06, 11.712], [8.372, 3.978, 15.954], [2.323, 1.499, 18.37], [0.161, 5.611, 14.418], [9.941, 10.291, 14.637], [0.846, 0.167, 20.164], [2.541, 7.18, 13.274], [0.708, 3.604, 12.686], [2.584, 6.894, 17.516], [1.252, 10.364, 15.823], [5.41, 0.183, 16.232], [6.723, 4.866, 16.125], [5.493, 4.712, 12.809], [6.246, 8.875, 16.716], [4.579, 0.889, 12.894], [1.939, 2.975, 10.171], [4.306, 0.645, 20.102], [5.997, 10.224, 14.165], [2.975, 4.737, 16.777], [4.706, 6.136, 16.012], [1.055, 4.404, 16.656], [1.487, 5.237, 13.243], [8.418, 0.385, 13.452], [6.075, 4.928, 19.517]]}, "run_times": ["melt and quench of 2 cells with the learned potential PET-MAD, 64 runs (169 atoms): 3,575 to 5,745 s each on 4 vCPUs (AMD EPYC).", "r²SCAN relaxation, 128 runs (169 atoms): 101 to 1,097 s each on 16 vCPUs (AMD EPYC, Intel Xeon).", "HSE06 single point, 4 runs (169 atoms): 649 to 826 s each on 16 vCPUs (AMD EPYC, Intel Xeon)."]}